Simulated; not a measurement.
{"formula": "K2Ga2As2O7", "space_group": "Imm2", "property": "refractive index and optical absorption", "method": {"name": "r²SCAN by independent particles, moved to HSE06's gap, without excitons, local fields, phonons or spin–orbit coupling", "program": "dft", "known_error": "In our tests on 54 crystals with direct gaps over 1.2 eV, it missed the refractive index measured below the gap by 3% on average, while Abbe numbers were about a quarter too high, and absorption near the edge was often only half the measured."}, "notes": ["Coordinates of k are in the reciprocal axes of the conventional cell.", "The remaining notes are on the crystal's structure and ground state.", "The gap in r²SCAN is typically 20 to 30% too narrow, by our tests."], "values": {"refractive_index_at_long_wavelengths": 1.68, "electronic_permittivity": 2.81, "refractive_index_at_589_nm": 1.7, "refractive_index_at_589_nm_by_polarisation": {"along a": 1.72, "along b": 1.67, "along c": 1.72}, "birefringence_at_long_wavelengths": 0.046, "birefringence_at_589_nm": 0.051, "abbe_number": 34, "onset_of_direct_absorption_at_1_per_μm_eV": 4.93, "onset_above_band_gap_eV": 0.17, "onset_of_direct_absorption_at_10_per_μm_eV": 5.58, "direct_absorption_at_589_nm_per_μm": 0, "efficiency_of_an_ideal_solar_cell_0.5_μm_thick_by_direct_absorption_percent": 0.0}, "structure": {"cell": {"a": 5.494, "b": 9.466, "c": 8.992}, "sites": [["K", "2a", 0, 0, 0], ["K", "2b", 0, 0.5, 0.1818], ["Ga", "4d", 0, 0.1698, 0.3979], ["As", "4d", 0, 0.2842, 0.7324], ["O", "2a", 0, 0, 0.3046], ["O", "4d", 0, 0.1474, 0.6004], ["O", "8e", 0.2406, 0.2156, 0.8436]], "relaxed_in": "r²SCAN", "starting_structure": "a calculated one, made by putting other elements into a structure from the Materials Project or the Crystallography Open Database and relaxing it with the learned potential PET-OMat"}, "ground_state": {"method": "r²SCAN", "program": "dft", "energy_above_hull_meV_per_atom": 23, "magnetic_order": "none"}, "notes_on_the_results": {"notes": ["Every transition is moved up by 0.87 eV, which makes the least direct gap 4.91 eV, as in HSE06. The band gap in HSE06 is 4.76 eV, and without phonons nothing is absorbed between the two.", "The transition across r²SCAN's least direct gap, at the zone-boundary point k = (0, 1, 0), is weak: its Kane energy 2|p|²/m is 0.03 eV, as a mean over polarisations (0.00 along a, 0.09 along b and 0.00 along c). The first transition at that point whose mean Kane energy is 1 eV or more lies 0.69 eV higher.", "Some polarisation reaches 1 per μm at 4.91 eV, and at 5.32 eV all of them do, a spread of 0.41 eV. By axis, it is first reached at 5.30 eV along a, 4.91 eV along b and 5.32 eV along c.", "Up to 12 eV, the mean ε₂, smoothed by 0.1 eV, has 5 peaks, of which the lowest in energy and the most prominent are 0.33 at 5.1 eV, 2.4 at 5.7 eV, 2.5 at 7.2 eV and 2.4 at 10.1 eV.", "The onsets share the error of HSE06's gap. In our tests on crystals other than halides to which it gave 4 to 6 eV, HSE06 missed 14 measured band gaps by 0.4 eV on average, nearly always too narrow, and 28 edges of absorption by as much, either way.", "The remaining notes are on the crystal's structure and ground state.", "The crystal lies 23 meV per atom above another structure of this formula, one built by analogy with a form of K₂Ga₂Sb₂O₇, in space group P-3m1."]}, "run_times": {"this_property": ["HSE06 single point with band energies (13 atoms, 32 k-points, bands at 2 k-points): 37 s on 16 vCPUs (Intel Xeon).", "r²SCAN single point with independent-particle optics (13 atoms, 75 k-points, 105 bands, k·p interpolation between the k-points): 1.8 min on 4 vCPUs (Intel Xeon).", "r²SCAN single point with independent-particle optics (13 atoms, 75 k-points, 1 k-point for the optics, 26 empty bands): 43 s on 4 vCPUs (Intel Xeon).", "Together these used 20 vCPU-minutes."]}}